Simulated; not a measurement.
{"material": "Two layers of MoSe₂, parallel, at −2% biaxial strain", "series": ["Two layers of MoSe₂, parallel: the biaxial strain changes"], "method": "Plane-wave PAW DFT in VASP, with static nuclei and a dipole correction, for a free-standing stack. It's relaxed in r²SCAN+rVV10 at 380 eV and 12×12 k-points, and again in each of rev-vdW-DF2, optB86b-vdW and LDA, on that method's own lattice. The lattice is the lone layer's, with the stated strain (positive is tensile). HSE06-D3(BJ) gives single points on the r²SCAN+rVV10 structures, at 350 eV and 9×9 k-points. Levels are generalised Kohn–Sham ones, on the mesh and the lines of symmetry, or for HSE06 on its mesh and at the main method's edges and valleys. Spin–orbit coupling is left out unless it's named, and starts with spin were tried in r²SCAN+rVV10. Each layer's type of structure is assumed, and it may never have been made in that form. The whole upper layer is shifted along the cell's long diagonal, and at each shift only its mean place in the plane is held. Each stacking keeps its symmetry, which in the hollows is threefold. Barriers and stresses are read from a Fourier series through those energies and slopes. Real bilayers switch by moving their walls, so the barrier gives no coercive field. The FFT grids are set by hand, so that compared runs share them, and VASP warns wherever one is under its accurate size.", "definitions": "In the eclipsed stacking the facing anions lie over each other, and the hollow ones are a third and two thirds of the cell's long diagonal from it. A stacking's letters are its planes' sites from the bottom, with capitals for the anions and a space between layers. Two layers are parallel if the sites run the same way from the first plane of each to its second. The binding energy is against the layers alone on the same lattice, per area of one interface, and a spacing is between the facing planes of atoms. The potential's step is the electrostatic potential in the vacuum above less that below, and so is positive where the dipole points up. An electron's vacuum level is that much higher below than above. The polarisation is the dipole per area, which is ε₀ times the step. The moved electrons are those that cross the middle of a gap as the layers are put together.", "known_errors": ["Against measurements, r²SCAN+rVV10's mean absolute error, as a share of their mean, is 16% for the steps of BN's and four dichalcogenides' parallel stacks of 2 to 6 layers (chiefly Wang et al., arXiv:2108.07659, and Cao et al., arXiv:2407.20303; 14 values, mostly too low; 18% in changes between like cases, with 13 of 16 the right way; mark met); 2.8% for a BN bilayer's steps up to 1.7 GPa (arXiv:2609.30491; 5 values, mostly too high; 13% in changes between like cases, with 10 of 10 the right way; mark met); 6% for the splittings at K between the layers of WSe₂ (2 values; 36% in changes between like cases, with 1 of 1 the right way; mark met); 7% for bilayers' shear modes (10 values, mostly too low; 29% in changes between like cases, with 4 of 4 the right way; mark met); 6% for their breathing modes (7 values, mostly too low; 48% in changes between like cases, with 5 of 5 the right way; mark met); 51% for a shear wall's width in WS₂ (Weston et al., arXiv:1911.12664, who don't define it; 1 value, too high; mark missed); 0.3% for hexagonal layers' lattice constants, against their bulk crystals' (11 values, mostly too high; 2.2% in changes between like cases, with 53 of 53 the right way; mark met); 1.6% for the distances between layers' middles, against their bulk crystals' (13 values, mostly too high; 3.4% in changes between like cases, with 67 of 67 the right way; mark met). The marks are our own, and were set beforehand.", "Barriers and binding energies weren't checked against measurements. In an early sample of these bilayers, the bridge's energy differs from the RPA's by 6% (40 cases, and 30% at worst) in r²SCAN+rVV10, and by 77% (40 cases, mostly above, and 124% at worst) in HSE06-D3(BJ). Neither the RPA nor HSE06-D3(BJ) has its own spacings, on which that energy depends steeply.", "The LDA has no long-range dispersion. Its binding energies in an early sample of bilayers differ from r²SCAN+rVV10's by 34% (144 cases, mostly below, and 50% at worst).", "In an early sample, Quantum ESPRESSO differs from VASP by 7% (47 cases, mostly below, and at worst −9.9 against +1.9 mV) in the step, and 11% (56 cases, mostly below, and 18% at worst) in the bridge's energy. Each such percentage is the sum of the differences' sizes over the sum of the values'. A later case can differ by more than the sample's worst.", "A Janus layer's own step differs between the codes through Quantum ESPRESSO's potentials, which were made for PBE. In one MoSSe layer its step is 11% under VASP's with PseudoDojo's and 5% over with SG15's, while harder potentials move VASP's by under 2%.", "Band edges and gaps weren't checked against measurements. These methods' gaps, HSE06's included, are usually under a free layer's quasiparticle gap."], "layers_from_the_bottom": [{"layer": "MoSe₂", "structure": "trigonal prismatic (H)", "r²SCAN+rVV10": {"own_lattice_constant_A": 3.302, "strain_percent": -2.0, "size_of_its_own_step_V": 0.0}}], "symmetry": "The two hollow stackings are each other's mirror images, with the same energy and opposite dipoles. So only the first is listed, and the bridge and the eclipsed stacking have no vertical dipole.", "lattice_constant_A": {"r²SCAN+rVV10": 3.236, "rev-vdW-DF2": 3.228, "optB86b-vdW": 3.225, "LDA": 3.179}, "binding_energy_in_the_lower_hollow_meV_per_A2": {"r²SCAN+rVV10": 21.64, "LDA": 12.59}, "stackings": {"first hollow": {"sites": "AbA BcB", "spacing_A": {"r²SCAN+rVV10": 3.302, "rev-vdW-DF2": 3.195, "optB86b-vdW": 3.208, "LDA": 3.088}, "potential's_step_mV": {"r²SCAN+rVV10": -40.8, "rev-vdW-DF2": -46.6, "optB86b-vdW": -44.3, "LDA": -59.0, "HSE06-D3(BJ)": -39.0}, "upward_force_left_on_the_upper_layer_eV_per_A_per_cell": {"HSE06-D3(BJ)": -0.158}, "electrons_moved_up_1e12_per_cm2": {"r²SCAN+rVV10": [1.21]}, "rise_of_the_mean_potential_at_the_atoms_between_the_layers_mV": {"r²SCAN+rVV10": -38.7, "rev-vdW-DF2": -43.6, "rev-vdW-DF2 with spin–orbit coupling": -43.6, "optB86b-vdW": -41.4, "LDA": -54.6, "HSE06": -37.3}, "shear_mode_of_rigid_layers_per_cm": {"r²SCAN+rVV10": 15.7, "optB86b-vdW": 17.0, "LDA": 19.2}, "breathing_mode_of_rigid_layers_per_cm": {"r²SCAN+rVV10": 27.9, "rev-vdW-DF2": 29.1, "optB86b-vdW": 28.7, "LDA": 29.2}, "gap_eV": {"r²SCAN+rVV10": 1.458, "rev-vdW-DF2": 1.227, "rev-vdW-DF2 with spin–orbit coupling": 1.129, "optB86b-vdW": 1.235, "LDA": 1.223, "HSE06": 1.833}, "valence_and_conduction_edges_against_the_vacuum_above_eV": {"r²SCAN+rVV10": [-5.489, -4.031], "rev-vdW-DF2": [-5.448, -4.221], "rev-vdW-DF2 with spin–orbit coupling": [-5.353, -4.224], "optB86b-vdW": [-5.396, -4.161], "LDA": [-5.485, -4.263], "HSE06": [-5.642, -3.809]}, "their_places": {"r²SCAN+rVV10": ["K, with 0% and 100% on the layers from the bottom", "0.55 of the way from Γ to K, with 57% and 43% on the layers from the bottom"], "rev-vdW-DF2 with spin–orbit coupling": ["K, with 1% and 99% on the layers from the bottom", "0.55 of the way from Γ to K, with 57% and 43% on the layers from the bottom"], "HSE06": ["K, with 0% and 100% on the layers from the bottom", "0.55 of the way from Γ to K, with 56% and 44% on the layers from the bottom"]}, "splitting_of_the_top_two_filled_levels_at_K_meV": {"r²SCAN+rVV10": 44.0, "rev-vdW-DF2": 51.0, "rev-vdW-DF2 with spin–orbit coupling": 52.0, "optB86b-vdW": 48.0, "LDA": 65.0, "HSE06": 43.0}}, "bridge": {"sites": "midway between the hollows", "energy_over_the_first_hollow_meV_per_cell": {"r²SCAN+rVV10": 13.69, "LDA": 18.1, "HSE06-D3(BJ)": 24.71}, "spacing_A": {"r²SCAN+rVV10": 3.39, "LDA": 3.232}, "upward_force_left_on_the_upper_layer_eV_per_A_per_cell": {"HSE06-D3(BJ)": -0.143}}, "eclipsed": {"sites": "AbA AbA", "energy_over_the_first_hollow_meV_per_cell": {"r²SCAN+rVV10": 66.22, "LDA": 66.87, "HSE06-D3(BJ)": 126.66}, "spacing_A": {"r²SCAN+rVV10": 3.864, "rev-vdW-DF2": 3.788, "optB86b-vdW": 3.794, "LDA": 3.813}, "upward_force_left_on_the_upper_layer_eV_per_A_per_cell": {"HSE06-D3(BJ)": -0.113}}}, "sliding_between_the_hollows": {"change_in_the_step_from_the_first_to_the_second_mV": {"r²SCAN+rVV10": 81.5, "rev-vdW-DF2": 93.2, "optB86b-vdW": 88.6, "LDA": 117.9, "HSE06-D3(BJ)": 78.0}, "half_the_change_in_polarisation_pC_per_m": {"r²SCAN+rVV10": 0.361, "rev-vdW-DF2": 0.412, "optB86b-vdW": 0.392, "LDA": 0.522, "HSE06-D3(BJ)": 0.345}, "methods_agree_on_that_change's_sign": "yes", "barrier_from_the_lower_hollow_meV_per_cell": {"r²SCAN+rVV10": 13.69, "LDA": 18.1}, "barrier_from_the_lower_hollow_meV_per_A2": {"r²SCAN+rVV10": 1.51, "LDA": 2.067}, "largest_shear_stress_out_of_the_lower_hollow_MPa": {"r²SCAN+rVV10": 407.0, "LDA": 576.0}}, "lone_wall_between_opposite_domains": {"model": "These are worked out from each method's sliding curve and the layer's stiffness, by the continuum Frenkel–Kontorova model of two flat sheets that share the strain, and not from a cell with a wall in it. A shear wall runs along the slip, and a tensile one across it. The width is the slip over its steepest gradient.", "layer's_C11_and_C12_N_per_m": {"r²SCAN+rVV10": [139.7, 30.8], "rev-vdW-DF2": [134.7, 28.0], "optB86b-vdW": [135.6, 28.2], "LDA": [145.1, 28.9]}, "shear_wall's_energy_eV_per_nm": {"r²SCAN+rVV10": 0.889, "optB86b-vdW": 0.936, "LDA": 1.072}, "shear_wall's_width_nm": {"r²SCAN+rVV10": 4.43, "optB86b-vdW": 4.16, "LDA": 3.84}, "tensile_wall's_energy_eV_per_nm": {"r²SCAN+rVV10": 1.424, "optB86b-vdW": 1.488, "LDA": 1.694}, "tensile_wall's_width_nm": {"r²SCAN+rVV10": 7.1, "optB86b-vdW": 6.6, "LDA": 6.08}}, "r²SCAN+rVV10_along_the_long_diagonal": {"shift_from_the_eclipsed_stacking_A": [0.0, 0.934, 1.868, 2.336, 2.803], "energy_meV_per_cell": [66.22, 41.1, 0.0, 7.7, 13.69], "spacing_A": [3.864, 3.63, 3.302, 3.348, 3.39], "potential's_step_mV": [0.0, -6.9, -40.8, -27.1, 0.0]}, "r²SCAN+rVV10_structure_in_the_first_hollow": {"cell_A": [[2.8026, -1.6181, 0.0], [2.8026, 1.6181, 0.0], [0.0, 0.0, 24.0]], "fractional_positions": {"Se": "0.0000 0.0000 0.2908; 0.0000 0.0000 0.4312; 0.3333 0.3333 0.5688; 0.3333 0.3333 0.7092", "Mo": "0.3333 0.3333 0.3610; 0.6667 0.6667 0.6390"}}, "run_times": ["r²SCAN+rVV10 relaxation in VASP, 8 runs (3 to 6 atoms): 38 to 469 s each on 8 vCPUs (AMD EPYC).", "r²SCAN+rVV10 relaxation in VASP, 4 runs (6 atoms): 186 to 378 s each on 16 vCPUs (AMD EPYC).", "r²SCAN+rVV10 single point and bands in VASP (6 atoms): 133 s on 16 vCPUs (AMD EPYC).", "r²SCAN+rVV10 single points in VASP (6 atoms): 326 s on 8 vCPUs (AMD EPYC).", "rev-vdW-DF2 relaxation in VASP, 10 runs (3 to 6 atoms): 28 to 272 s each on 8 vCPUs (AMD EPYC, Intel Xeon).", "rev-vdW-DF2 single point and bands in VASP (6 atoms): 86 s on 8 vCPUs (AMD EPYC).", "rev-vdW-DF2 single point and bands with spin–orbit coupling in VASP (6 atoms): 232 s on 16 vCPUs (AMD EPYC).", "rev-vdW-DF2 single points in VASP (6 atoms): 242 s on 8 vCPUs (AMD EPYC).", "optB86b-vdW relaxation in VASP, 10 runs (3 to 6 atoms): 26 to 210 s each on 8 vCPUs (AMD EPYC, Intel Xeon).", "optB86b-vdW single point and bands in VASP (6 atoms): 188 s on 8 vCPUs (AMD EPYC).", "optB86b-vdW single points in VASP (6 atoms): 277 s on 8 vCPUs (AMD EPYC).", "LDA relaxation in VASP, 10 runs (3 to 6 atoms): 11 to 363 s each on 8 vCPUs (AMD EPYC, Intel Xeon).", "LDA single point and bands in VASP (6 atoms): 71 s on 8 vCPUs (AMD EPYC).", "LDA single points in VASP (6 atoms): 131 s on 8 vCPUs (AMD EPYC).", "HSE06-D3(BJ) single point in VASP, 3 runs (6 atoms): 567 to 972 s each on 32 vCPUs (AMD EPYC, Intel Xeon).", "r²SCAN+rVV10 single points with spin in VASP (6 atoms): 414 s on 8 vCPUs (AMD EPYC).", "r²SCAN+rVV10 single points of the layers, together and alone, in VASP (6 atoms): 122 s on 8 vCPUs (AMD EPYC)."]}